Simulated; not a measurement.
{"formula": "Sr3HfRuO7", "space_group": "I4mm", "property": "electric field gradients and quadrupole couplings", "method": {"name": "r²SCAN", "program": "dft", "known_error": "In our tests on 74 crystals, none a known magnet or with a U, 83 quadrupole couplings lay typically 10% from the measured ones, but small ones can be far off, and in four salts with nearly degenerate d orbitals Fe's Mössbauer splittings were mostly 1.6 to 3 times too large."}, "notes": ["The gradients are for atoms at rest. Vzz is the tensor's principal value of largest size. A coupling is the size of eQVzz/h, for the isotope's tabulated quadrupole moment Q (Stone, IAEA, INDC(NDS)-0833, 2021). A site's number counts its element's sites in the structure's order.", "Spin–orbit coupling is left out, which can move the gradients at and beside Hf. In our tests it moved some heavy elements' by next to nothing, and Bi's in Bi₂Se₃ by over half.", "The gradients are those of the magnetic state, whose order, uneven filling of the orbitals or slight distortion can give a site a gradient or an asymmetry that the structure's symmetry forbids. Where it makes a site's atoms differ, the largest is given. An NQR line leaves out the hyperfine field of that order, which would split it.", "The remaining notes are on the crystal's structure and ground state.", "Without a U, r²SCAN can turn an insulating oxide or halide with moments into a metal.", "The magnetic orders were compared without spin–orbit coupling, which is strong on Ru, and can change which is lowest.", "r²SCAN can give a metal moments that are too large, or that the real one lacks, and can choose the wrong order."], "caution": "Some of these results are doubtful; see the notes after them.", "structure": {"cell": {"a": 4.024, "c": 20.653}, "sites": [["Sr", "2a", 0, 0, 0], ["Sr", "2a", 0, 0, 0.1782], ["Sr", "2a", 0, 0, 0.3708], ["Hf", "2a", 0, 0, 0.7814], ["Ru", "2a", 0, 0, 0.5836], ["O", "2a", 0, 0, 0.4873], ["O", "2a", 0, 0, 0.6801], ["O", "2a", 0, 0, 0.8821], ["O", "4b", 0, 0.5, 0.0855], ["O", "4b", 0, 0.5, 0.28]], "relaxed_in": "r²SCAN", "starting_structure": "a calculated one, made by putting other elements into a structure from the Materials Project or the Crystallography Open Database and relaxing it with the learned potential PET-OMat"}, "values": {"sites": {"Sr1": {"Vzz_1e21_V_per_m2": -6.69, "asymmetry": 0.0, "isotope": "87Sr", "quadrupole_coupling_size_MHz": 49.3, "highest_NQR_line_MHz": 8.22}, "Sr2": {"Vzz_1e21_V_per_m2": 1.24, "asymmetry": 0.0, "isotope": "87Sr", "quadrupole_coupling_size_MHz": 9.11, "highest_NQR_line_MHz": 1.52}, "Sr3": {"Vzz_1e21_V_per_m2": -5.69, "asymmetry": 0.0, "isotope": "87Sr", "quadrupole_coupling_size_MHz": 41.9, "highest_NQR_line_MHz": 6.99}, "Hf": {"Vzz_1e21_V_per_m2": 20.4, "asymmetry": 0.01, "isotope": "177Hf", "quadrupole_coupling_size_MHz": 1663, "highest_NQR_line_MHz": 356}, "Ru": {"Vzz_1e21_V_per_m2": -8.08, "asymmetry": 0.0, "isotope": "101Ru", "quadrupole_coupling_size_MHz": 89.9, "highest_NQR_line_MHz": 27.0}, "O1": {"Vzz_1e21_V_per_m2": 5.52, "asymmetry": 0.0, "Vzz_axis": "along c (towards a neighbouring Ru)", "isotope": "17O", "quadrupole_coupling_size_MHz": 3.42, "highest_NQR_line_MHz": 1.02}, "O2": {"Vzz_1e21_V_per_m2": 5.31, "asymmetry": 0.0, "Vzz_axis": "along c (along its bonds to Hf and Ru)", "isotope": "17O", "quadrupole_coupling_size_MHz": 3.29, "highest_NQR_line_MHz": 0.987}, "O3": {"Vzz_1e21_V_per_m2": -2.13, "asymmetry": 0.0, "Vzz_axis": "along c (towards a neighbouring Hf)", "isotope": "17O", "quadrupole_coupling_size_MHz": 1.32, "highest_NQR_line_MHz": 0.395}, "O4": {"Vzz_1e21_V_per_m2": 10.8, "asymmetry": 0.05, "Vzz_axis": "at right angles to c (towards a neighbouring Ru)", "isotope": "17O", "quadrupole_coupling_size_MHz": 6.66, "highest_NQR_line_MHz": 2.0}, "O5": {"Vzz_1e21_V_per_m2": -2.38, "asymmetry": 0.15, "Vzz_axis": "at right angles to c (towards a neighbouring Hf)", "isotope": "17O", "quadrupole_coupling_size_MHz": 1.48, "highest_NQR_line_MHz": 0.441}}}, "ground_state": {"method": "r²SCAN", "program": "dft", "energy_above_hull_meV_per_atom": 44, "magnetic_order": "ferromagnetic", "kind_of_order_is_decided_in_this_method": false}, "notes_on_the_results": {"notes": ["By Löwdin's projections, O1's p orbital along the axis of Vzz holds 1.55 electrons, and the two across it 1.70 each on average; O2's p orbital along the axis of Vzz holds 1.56 electrons, and the two across it 1.71 each on average; O4's p orbital along the axis of Vzz holds 1.48 electrons, and the two across it 1.73 each on average. These counts move charge from anions to cations, so they compare only between sites with like neighbours, and to about 0.03 electron. In our tests such counts followed large changes of a gradient, but not always those of about 10%.", "At Sr1, Sr2, Sr3, Hf and Ru, a coarser mesh of k-points may change the gradient by up to a quarter, or by 0.04 × 10²¹ V/m² where it is small.", "The remaining notes are on the crystal's structure and ground state.", "The magnetic order is undecided, since the lowest states are too close to rank with confidence."]}, "run_times": {"this_property": ["r²SCAN single point with electric field gradients, 2 runs (12 atoms, spin-polarised): 56 s (560 k-points) and 1.9 min (1,152 k-points) on 16 vCPUs (AMD EPYC).", "r²SCAN single point (12 atoms, 560 k-points, spin-polarised): 2.4 min on 16 vCPUs (AMD EPYC).", "Together these used 83 vCPU-minutes."]}}